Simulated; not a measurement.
{"formula": "Sr2Ru2CP2", "space_group": "C2/m", "property": "orbital make-up of the electronic states", "method": {"name": "r²SCAN, with Löwdin's projections of the states", "program": "our DFT code", "known_error": "In our tests on 61 crystals, our DFT code and VASP agreed within 0.05 eV on a centre and 1 point on a share nine times in ten, but another choice of orbitals often changes a share by 10 to 60% of itself, and typically moves a centre by 0.1 eV, or by 0.3 for an early metal's d and 0.7 for a metal's p."}, "notes": ["Our DFT code projects the states on free atoms' orbitals, made orthogonal by Löwdin's method, and our own script averages over energy, so counts and shares are approximate.", "A shell's centre is the mean energy of the middle 80% of its filled states, over all its element's atoms, and its marks are the means around their 10% and 90% points. Its count includes its share of the bonds, so a formally empty shell has one too.", "Energies are from the Fermi level, and states are counted down to −12 eV, or −17 for C 2p and P 3p. A shell may have gaps between its marks, so its centre is a mean and needn't be a level. Weight in a distant band can pull a mark far out, and the centre too.", "Densities of states are of both spins, and are converged to about 5%, except beside narrow peaks and in dips. Those at the Fermi level are averaged over about 0.1 eV, so beside a steep edge they take in its tail.", "The rest of the states lies in shells that aren't named, such as most elements' outer s, or in no orbital, as between the atoms. Most metals' empty p shells aren't projected on, so their neighbours' counts and shares take in part of that weight.", "The empty d shell of Sr is projected on for the shares, and not for the counts.", "The d shell of Sr is wide enough to take in part of the neighbours' states, so its weight at the Fermi level can be too high."], "values": {"filled_shells": {"Ru 4d": {"electrons_per_atom": 7.4, "centre_eV": -3.56, "lower_mark_eV": -6.6, "upper_mark_eV": -1.1}, "C 2p": {"electrons_per_atom": 3.2, "centre_eV": -4.24, "lower_mark_eV": -5.7, "upper_mark_eV": -1.9}, "P 3p": {"electrons_per_atom": 3.9, "centre_eV": -4.03, "lower_mark_eV": -5.6, "upper_mark_eV": -1.3}}, "states_at_the_fermi_level_per_eV_per_atom": 0.53, "mean_states_per_eV_per_atom_in_ranges_from_the_fermi_level": {"−1.5 to 0 eV": 0.39, "−0.3 to 0 eV": 0.4, "0 to 0.3 eV": 0.45, "0 to 1.5 eV": 0.43}, "shares_at_the_fermi_level_percent": {"Ru 4d": 42, "Sr 4d": 25, "P 3p": 16, "C 2p": 8, "the rest": 9}, "states_at_the_fermi_level_per_eV_per_atom_of_its_element": {"Sr 4d": 0.47, "Ru 4d": 0.79, "C 2p": 0.28, "P 3p": 0.31}}, "structure": {"cell": {"a": 11.229, "b": 3.987, "c": 7.14, "beta": 123.79}, "sites": [["Sr", "4i", 0.4376, 0, 0.6805], ["Ru", "4i", 0.1871, 0, 0.0698], ["C", "2a", 0, 0, 0], ["P", "4i", 0.1928, 0, 0.7466]], "relaxed_in": "r²SCAN", "starting_structure": "a calculated one from the Alexandria database"}, "ground_state": {"method": "r²SCAN", "program": "our DFT code", "energy_above_hull_meV_per_atom": 30, "magnetic_order": "none"}, "notes_on_the_results": {"notes": ["Within 1.5 eV of the Fermi level the density of states, per eV and atom and averaged over about 0.1 eV, is highest (0.55) at +0.05 eV. Within 1.5 eV of the Fermi level it is lowest (0.30) at −0.75 eV."]}, "run_times": {"this_property": ["Our DFT code, r²SCAN single point with density of states, 2 runs (7 atoms, 10×10×10 k-mesh, 19×19×19 k-mesh for the density of states): 70 to 71 s each on 16 vCPUs (AMD EPYC).", "Of these, the runs added for the analysis of the shells (methods run: r²SCAN) used 19 vCPU-minutes.", "Of these, the runs added for the analysis of the Fermi level (methods run: r²SCAN) used 19 vCPU-minutes.", "A calculation may also rest on runs that weren't added for it."]}}